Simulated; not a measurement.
{"formula": "Ho2RhSi3", "space_group": "P6_3/mmc", "property": "orbital make-up of the electronic states", "method": {"name": "r²SCAN, with Löwdin's projections of the states", "program": "our DFT code", "known_error": "In our tests on 61 crystals, our DFT code and VASP agreed within 0.05 eV on a centre and 1 point on a share nine times in ten, but another choice of orbitals often changes a share by 10 to 60% of itself, and typically moves a centre by 0.1 eV, or by 0.3 for an early metal's d and 0.7 for a metal's p."}, "notes": ["Our DFT code projects the states on free atoms' orbitals, made orthogonal by Löwdin's method, and our own script averages over energy, so counts and shares are approximate.", "A shell's centre is the mean energy of the middle 80% of its filled states, over all its element's atoms, and its marks are the means around their 10% and 90% points. Its count includes its share of the bonds, so a formally empty shell has one too.", "Energies are from the Fermi level, and states are counted down to −12 eV, or −17 for Ho 5d and Si 3p. A shell may have gaps between its marks, so its centre is a mean and needn't be a level. Weight in a distant band can pull a mark far out, and the centre too.", "Densities of states are of both spins, and are converged to about 5%, except beside narrow peaks and in dips. Those at the Fermi level are averaged over about 0.1 eV, so beside a steep edge they take in its tail.", "The rest of the states lies in shells that aren't named, such as most elements' outer s, or in no orbital, as between the atoms. Most metals' empty p shells aren't projected on, so their neighbours' counts and shares take in part of that weight.", "The d shell of Ho is wide enough to take in part of the neighbours' states, so its weight in the filled states and at the Fermi level can be too high.", "The remaining notes are on the crystal's structure and ground state.", "A measured crystal that otherwise matches it is reported with a distortion to a lower symmetry, which the calculated one lacks.", "The crystal's relaxation began in space group P-62c with 24 atoms in the primitive cell, and ended within 0.03 Å of the higher symmetry of space group P6_3/mmc.", "Ho is calculated as trivalent, with its 4f electrons held in the core, so their moment and levels are left out. Its PAW file is pslibrary's, regenerated with an added f projector that was set by agreement with VASP."], "structure": {"cell": {"a": 8.115, "c": 7.847}, "sites": [["Ho", "2b", 0, 0, 0.25], ["Ho", "6h", 0.4921, 0.9842, 0.25], ["Rh", "4f", "1/3", "2/3", 0.5311], ["Si", "12k", 0.167, 0.334, 0.5003]], "relaxed_in": "r²SCAN", "starting_structure": "a measured one from the Crystallography Open Database"}, "values": {"filled_shells": {"Ho 5d": {"electrons_per_atom": 2.2, "centre_eV": -2.8, "lower_mark_eV": -7.9, "upper_mark_eV": -0.5}, "Rh 4d": {"electrons_per_atom": 8.4, "centre_eV": -2.83, "lower_mark_eV": -4.6, "upper_mark_eV": -1.2}, "Si 3p": {"electrons_per_atom": 2.9, "centre_eV": -3.58, "lower_mark_eV": -7.4, "upper_mark_eV": -1.1}}, "states_at_the_fermi_level_per_eV_per_atom": 0.25, "mean_states_per_eV_per_atom_in_ranges_from_the_fermi_level": {"−1.5 to 0 eV": 0.5, "−0.3 to 0 eV": 0.29, "0 to 0.3 eV": 0.24, "0 to 1.5 eV": 0.31}, "shares_at_the_fermi_level_percent": {"Ho 5d": 43, "Si 3p": 29, "Rh 4d": 18, "the rest": 10}, "states_at_the_fermi_level_per_eV_per_atom_of_its_element": {"Ho 5d": 0.33, "Rh 4d": 0.27, "Si 3p": 0.15}}, "ground_state": {"method": "r²SCAN", "program": "our DFT code", "energy_above_hull_meV_per_atom": 0, "magnetic_order_without_4f_moments": "none"}, "notes_on_the_results": {"notes": ["Within 1.5 eV of the Fermi level the density of states, per eV and atom and averaged over about 0.1 eV, is highest (0.78) at −1.15 eV. Within 1.5 eV of the Fermi level it is lowest (0.23) at +0.30 eV."]}, "run_times": {"this_property": ["Our DFT code, r²SCAN single point with density of states (24 atoms, 5×5×5 k-mesh, 900-point k-mesh for the density of states): 47 s on 16 vCPUs (AMD EPYC)."]}}